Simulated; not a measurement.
{"series": "A film of tetragonal (P4mm) BaTiO₃ (001), 17 cation planes thick, ending in BaO, at the polar bulk's lattice, between two like electrodes", "what_changes": "both electrodes", "about": "These values are gathered from the members' own records, and the series may have further members that aren't given here. A pair of members is compared in the methods that have both. The methods disagree on it if two put it in opposite orders, each by more than any stated margin, and it's otherwise too close to tell if one is within that margin. Signs are counted likewise. A percentage is null where the mean size is within the margin. Agreement between methods doesn't show that they're right.", "quantities": [{"quantity": "the electron barrier at the top electrode, with the polarisation pointing towards it, with HSE06's band edges, in eV", "methods_and_checks": ["Each is a shorted, periodic stack at 0 K, relaxed in r²SCAN+rVV10 in VASP from one domain, with interfaces that the learned potential PET-MAD proposed. The other methods are single points on that structure. The electrodes are strained onto the film, by amounts and in cells that can differ between members. An alloy is one ordered arrangement. A stack with an electrode of pure Fe, Co or Ni has collinear spin, and any other has no spin, even if it's magnetic. A barrier is the distance from the Fermi level to the film's band edge, extrapolated to its outermost cations along the straight line of the electrostatic potential at its middle's atoms, whose slope is the field. In a polar (001) fluorite that line is fitted with a tail from each face, which falls to 31% a plane, so its field is the one that the middle would have without the faces' distortions. The values with HSE06's edges are r²SCAN+rVV10's, moved by HSE06's shift of the edge in the film's bulk, so for one bulk their changes are r²SCAN+rVV10's own. These ideal interfaces miss our marks against measured ones, which are rough, oxidised and full of defects. Our 52 barriers with HSE06's edges are a mean of 0.6 eV (28%) off, counting three that we couldn't calculate as wholly wrong, and their changes between electrodes 0.47 eV (94%), with 71% of signs right. In GaN the Fermi level always came out too near the valence band, by up to 1.2 eV. In our own tests, HSE06 in the whole stack differed from its edges alone by a mean of 0.15 eV, and by up to 0.7 (25%). An electrode twice as thick moved two stacks' barriers by up to 0.07 eV (3%), and Quantum ESPRESSO matched VASP's PBEsol barriers to a mean of 0.01 eV (under 1%). Faces of nearly the same energy can have very different barriers, and the search can miss a lower one. Between HfO₂, Hf₀.₅Zr₀.₅O₂ and ZrO₂ on one electrode, beyond the usual shift between those films, 30% of the barriers differed by over 0.25 eV (14% of their mean), and the worst by 2.5 eV, which can reverse the change on switching. So such a difference may come from the face that was found, and not from the film or electrode."]}, {"quantity": "the electron barrier at the top electrode, with the polarisation pointing towards it, in eV", "methods_and_checks": ["Each is a shorted, periodic stack at 0 K, relaxed in r²SCAN+rVV10 in VASP from one domain, with interfaces that the learned potential PET-MAD proposed. The other methods are single points on that structure. The electrodes are strained onto the film, by amounts and in cells that can differ between members. An alloy is one ordered arrangement. A stack with an electrode of pure Fe, Co or Ni has collinear spin, and any other has no spin, even if it's magnetic. A barrier is the distance from the Fermi level to the film's band edge, extrapolated to its outermost cations along the straight line of the electrostatic potential at its middle's atoms, whose slope is the field. In a polar (001) fluorite that line is fitted with a tail from each face, which falls to 31% a plane, so its field is the one that the middle would have without the faces' distortions. These ideal interfaces miss our marks against measured ones, which are rough, oxidised and full of defects. Our 52 barriers with HSE06's edges are a mean of 0.6 eV (28%) off, counting three that we couldn't calculate as wholly wrong, and their changes between electrodes 0.47 eV (94%), with 71% of signs right. In GaN the Fermi level always came out too near the valence band, by up to 1.2 eV. In our own tests, HSE06 in the whole stack differed from its edges alone by a mean of 0.15 eV, and by up to 0.7 (25%). An electrode twice as thick moved two stacks' barriers by up to 0.07 eV (3%), and Quantum ESPRESSO matched VASP's PBEsol barriers to a mean of 0.01 eV (under 1%). Faces of nearly the same energy can have very different barriers, and the search can miss a lower one. Between HfO₂, Hf₀.₅Zr₀.₅O₂ and ZrO₂ on one electrode, beyond the usual shift between those films, 30% of the barriers differed by over 0.25 eV (14% of their mean), and the worst by 2.5 eV, which can reverse the change on switching. So such a difference may come from the face that was found, and not from the film or electrode."]}, {"quantity": "the electron barrier at the top electrode, with the polarisation pointing away from it, with HSE06's band edges, in eV", "methods_and_checks": ["Each is a shorted, periodic stack at 0 K, relaxed in r²SCAN+rVV10 in VASP from one domain, with interfaces that the learned potential PET-MAD proposed. The other methods are single points on that structure. The electrodes are strained onto the film, by amounts and in cells that can differ between members. An alloy is one ordered arrangement. A stack with an electrode of pure Fe, Co or Ni has collinear spin, and any other has no spin, even if it's magnetic. A barrier is the distance from the Fermi level to the film's band edge, extrapolated to its outermost cations along the straight line of the electrostatic potential at its middle's atoms, whose slope is the field. In a polar (001) fluorite that line is fitted with a tail from each face, which falls to 31% a plane, so its field is the one that the middle would have without the faces' distortions. The values with HSE06's edges are r²SCAN+rVV10's, moved by HSE06's shift of the edge in the film's bulk, so for one bulk their changes are r²SCAN+rVV10's own. These ideal interfaces miss our marks against measured ones, which are rough, oxidised and full of defects. Our 52 barriers with HSE06's edges are a mean of 0.6 eV (28%) off, counting three that we couldn't calculate as wholly wrong, and their changes between electrodes 0.47 eV (94%), with 71% of signs right. In GaN the Fermi level always came out too near the valence band, by up to 1.2 eV. In our own tests, HSE06 in the whole stack differed from its edges alone by a mean of 0.15 eV, and by up to 0.7 (25%). An electrode twice as thick moved two stacks' barriers by up to 0.07 eV (3%), and Quantum ESPRESSO matched VASP's PBEsol barriers to a mean of 0.01 eV (under 1%). Faces of nearly the same energy can have very different barriers, and the search can miss a lower one. Between HfO₂, Hf₀.₅Zr₀.₅O₂ and ZrO₂ on one electrode, beyond the usual shift between those films, 30% of the barriers differed by over 0.25 eV (14% of their mean), and the worst by 2.5 eV, which can reverse the change on switching. So such a difference may come from the face that was found, and not from the film or electrode."]}, {"quantity": "the electron barrier at the top electrode, with the polarisation pointing away from it, in eV", "methods_and_checks": ["Each is a shorted, periodic stack at 0 K, relaxed in r²SCAN+rVV10 in VASP from one domain, with interfaces that the learned potential PET-MAD proposed. The other methods are single points on that structure. The electrodes are strained onto the film, by amounts and in cells that can differ between members. An alloy is one ordered arrangement. A stack with an electrode of pure Fe, Co or Ni has collinear spin, and any other has no spin, even if it's magnetic. A barrier is the distance from the Fermi level to the film's band edge, extrapolated to its outermost cations along the straight line of the electrostatic potential at its middle's atoms, whose slope is the field. In a polar (001) fluorite that line is fitted with a tail from each face, which falls to 31% a plane, so its field is the one that the middle would have without the faces' distortions. These ideal interfaces miss our marks against measured ones, which are rough, oxidised and full of defects. Our 52 barriers with HSE06's edges are a mean of 0.6 eV (28%) off, counting three that we couldn't calculate as wholly wrong, and their changes between electrodes 0.47 eV (94%), with 71% of signs right. In GaN the Fermi level always came out too near the valence band, by up to 1.2 eV. In our own tests, HSE06 in the whole stack differed from its edges alone by a mean of 0.15 eV, and by up to 0.7 (25%). An electrode twice as thick moved two stacks' barriers by up to 0.07 eV (3%), and Quantum ESPRESSO matched VASP's PBEsol barriers to a mean of 0.01 eV (under 1%). Faces of nearly the same energy can have very different barriers, and the search can miss a lower one. Between HfO₂, Hf₀.₅Zr₀.₅O₂ and ZrO₂ on one electrode, beyond the usual shift between those films, 30% of the barriers differed by over 0.25 eV (14% of their mean), and the worst by 2.5 eV, which can reverse the change on switching. So such a difference may come from the face that was found, and not from the film or electrode."], "members": [{"member": "Ag(001)", "note": "Its cell has 16 Å², with an electrode strained by up to 3%. It has doubts on the k-mesh.", "PBEsol": 1.08, "LDA": 1.04, "RPBE": 1.13, "TASK": 1.48}, {"member": "Au(001)", "note": "Its cell has 16 Å², with an electrode strained by up to 4%. It has doubts on the k-mesh.", "r²SCAN+rVV10": 1.4, "PBEsol": 1.18, "LDA": 1.13, "RPBE": 1.23, "TASK": 1.69}, {"member": "Co-ended CoAl(001)", "note": "Its cell has 16 Å², with an electrode strained by up to 0%. It has doubts on the k-mesh and spin. ", "r²SCAN+rVV10": 0.55, "PBEsol": 0.41, "LDA": 0.37, "RPBE": 0.46}, {"member": "Fe(001)", "note": "Its cell has 16 Å², with an electrode strained by up to 2%. It has doubts on the k-mesh. "}, {"member": "Ir(001)", "note": "Its cell has 16 Å², with an electrode strained by up to 3%. It has doubts on the k-mesh. ", "r²SCAN+rVV10": -0.29, "PBEsol": -0.3, "LDA": -0.29, "RPBE": -0.28, "TASK": -0.28}, {"member": "Ir-ended IrAl(001)", "note": "Its cell has 16 Å², with an electrode strained by up to 6%. It has doubts on the k-mesh. ", "r²SCAN+rVV10": -0.33}, {"member": "IrO₂-ended SrIrO₃(001)", "note": "Its cell has 16 Å², with an electrode strained by up to 0%. It has doubts on spin and carriers that may spill into the film in r²SCAN+rVV10.", "PBEsol": 0.67, "LDA": 0.63, "RPBE": 0.74, "TASK": 1.22}, {"member": "MoO₂-ended SrMoO₃(001)", "note": "Its cell has 16 Å², with an electrode strained by up to 0%. It has doubts on the k-mesh. ", "r²SCAN+rVV10": 0.25, "LDA": 0.16, "TASK": 0.33}, {"member": "Ni-ended NiAl(001)", "note": "Its cell has 16 Å², with an electrode strained by up to 2%. It has doubts on a band edge that may pin a lower method.", "r²SCAN+rVV10": 0.67, "PBEsol": 0.54, "RPBE": 0.59}, {"member": "NiO₂-ended LaNiO₃(001)", "note": "Its cell has 16 Å², with an electrode strained by up to 4%. It has doubts on spin and carriers that may spill into the film in r²SCAN+rVV10.", "r²SCAN+rVV10": 2.09, "PBEsol": 1.66, "LDA": 1.61, "RPBE": 1.75}, {"member": "Pd(001)", "note": "Its cell has 16 Å², with an electrode strained by up to 2%.", "r²SCAN+rVV10": 1.24, "PBEsol": 1.04, "RPBE": 1.1, "TASK": 1.47}, {"member": "Pt(001)", "note": "Its cell has 16 Å², with an electrode strained by up to 1%.", "PBEsol": 0.47, "LDA": 0.42}, {"member": "Rh(001)", "note": "Its cell has 16 Å², with an electrode strained by up to 4%. It has doubts on a band edge that may pin a lower method.", "r²SCAN+rVV10": 0.36, "RPBE": 0.28, "TASK": 0.48}, {"member": "Rh-ended RhAl(001)", "note": "Its cell has 16 Å², with an electrode strained by up to 6%. It has doubts on a band edge that may pin a lower method.", "r²SCAN+rVV10": 0.42, "LDA": 0.28, "RPBE": 0.37}, {"member": "Ru-ended RuAl(001)", "note": "Its cell has 16 Å², with an electrode strained by up to 6%. It has doubts on the k-mesh and a barrier that electrons in the film probably pin. ", "PBEsol": -0.02}, {"member": "RuO₂-ended SrRuO₃(001)", "note": "Its cell has 16 Å², with an electrode strained by up to 1%. It has doubts on spin and a band edge that may pin a lower method.", "PBEsol": 0.78, "LDA": 0.74, "TASK": 1.28}, {"member": "TiC(001)", "note": "Its cell has 16 Å², with an electrode strained by up to 8%. It has doubts on the k-mesh. "}, {"member": "TiN(001)", "note": "Its cell has 16 Å², with an electrode strained by up to 6%. It has doubts on the k-mesh and a barrier that electrons in the film probably pin. ", "r²SCAN+rVV10": -0.48, "TASK": -0.47}, {"member": "VN(001)", "note": "Its cell has 16 Å², with an electrode strained by up to 3%. It has doubts on the k-mesh and a barrier that electrons in the film probably pin. ", "r²SCAN+rVV10": -0.43, "PBEsol": -0.46, "LDA": -0.47, "RPBE": -0.44}, {"member": "VO₂-ended SrVO₃(001)", "note": "Its cell has 16 Å², with an electrode strained by up to 4%. It has doubts on the k-mesh and spin. ", "r²SCAN+rVV10": 0.48, "PBEsol": 0.37, "LDA": 0.36, "RPBE": 0.41}]}, {"quantity": "the upward polarisation in the film's middle, as a share of the bulk's at the same strain, after relaxing from the upward state", "methods_and_checks": ["Each is a shorted, periodic stack at 0 K, relaxed in r²SCAN+rVV10 in VASP from one domain, with interfaces that the learned potential PET-MAD proposed. The other methods are single points on that structure. The electrodes are strained onto the film, by amounts and in cells that can differ between members. An alloy is one ordered arrangement. A stack with an electrode of pure Fe, Co or Ni has collinear spin, and any other has no spin, even if it's magnetic. The barriers' changes on switching also miss our mark. Eight are a mean of 0.7 eV (130%) from measured ones, which is worse than guessing no change. SrRuO₃'s screening length on BaTiO₃ is 2.1 and 3.4 times two measured ones. An electrode twice as thick moved two stacks' changes by 0.05 eV (14 and 10%). Faces of nearly the same energy can have very different barriers, and the search can miss a lower one. Between HfO₂, Hf₀.₅Zr₀.₅O₂ and ZrO₂ on one electrode, beyond the usual shift between those films, 30% of the barriers differed by over 0.25 eV (14% of their mean), and the worst by 2.5 eV, which can reverse the change on switching. So such a difference may come from the face that was found, and not from the film or electrode."], "members": [{"member": "Ag(001)", "note": "Its cell has 16 Å², with an electrode strained by up to 3%. It has doubts on the k-mesh.", "r²SCAN+rVV10": 0.67}, {"member": "Al(001)", "note": "Its cell has 16 Å², with an electrode strained by up to 0%. Polarised upwards: Its polar displacements reverse part of the way across, and point inwards on both sides, so its polarisation and field are only means over two opposed domains. It has doubts on a distorted electrode and a rough line-up. "}, {"member": "Au(001)", "note": "Its cell has 16 Å², with an electrode strained by up to 4%. It has doubts on the k-mesh.", "r²SCAN+rVV10": 0.82}, {"member": "Co-ended CoAl(001)", "note": "Its cell has 16 Å², with an electrode strained by up to 0%. It has doubts on the k-mesh and spin. ", "r²SCAN+rVV10": 0.75}, {"member": "Cr(001)", "note": "Its cell has 16 Å², with an electrode strained by up to 1%. Polarised upwards: Its polar displacements reverse part of the way across, and point inwards on both sides, so its polarisation and field are only means over two opposed domains. It has doubts on a rough line-up. "}, {"member": "Fe(001)", "note": "Its cell has 16 Å², with an electrode strained by up to 2%. It has doubts on the k-mesh. ", "r²SCAN+rVV10": 0.73}, {"member": "Ir(001)", "note": "Its cell has 16 Å², with an electrode strained by up to 3%. It has doubts on the k-mesh. ", "r²SCAN+rVV10": 1.23}, {"member": "Ir-ended IrAl(001)", "note": "Its cell has 16 Å², with an electrode strained by up to 6%. It has doubts on the k-mesh. ", "r²SCAN+rVV10": 1.21}, {"member": "IrO₂-ended SrIrO₃(001)", "note": "Its cell has 16 Å², with an electrode strained by up to 0%. It has doubts on spin and carriers that may spill into the film in r²SCAN+rVV10.", "r²SCAN+rVV10": 0.54}, {"member": "MoO₂-ended SrMoO₃(001)", "note": "Its cell has 16 Å², with an electrode strained by up to 0%. It has doubts on the k-mesh. "}, {"member": "Ni-ended NiAl(001)", "note": "Its cell has 16 Å², with an electrode strained by up to 2%. It has doubts on a band edge that may pin a lower method.", "r²SCAN+rVV10": 0.93}, {"member": "NiO₂-ended LaNiO₃(001)", "note": "Its cell has 16 Å², with an electrode strained by up to 4%. It has doubts on spin and carriers that may spill into the film in r²SCAN+rVV10.", "r²SCAN+rVV10": 0.67}, {"member": "Pd(001)", "note": "Its cell has 16 Å², with an electrode strained by up to 2%."}, {"member": "Pt(001)", "note": "Its cell has 16 Å², with an electrode strained by up to 1%.", "r²SCAN+rVV10": 1.11}, {"member": "Rh(001)", "note": "Its cell has 16 Å², with an electrode strained by up to 4%. It has doubts on a band edge that may pin a lower method."}, {"member": "Rh-ended RhAl(001)", "note": "Its cell has 16 Å², with an electrode strained by up to 6%. It has doubts on a band edge that may pin a lower method.", "r²SCAN+rVV10": 1.02}, {"member": "Ru-ended RuAl(001)", "note": "Its cell has 16 Å², with an electrode strained by up to 6%. It has doubts on the k-mesh and a barrier that electrons in the film probably pin. ", "r²SCAN+rVV10": 0.91}, {"member": "RuO₂-ended SrRuO₃(001)", "note": "Its cell has 16 Å², with an electrode strained by up to 1%. It has doubts on spin and a band edge that may pin a lower method.", "r²SCAN+rVV10": 0.62}, {"member": "TiC(001)", "note": "Its cell has 16 Å², with an electrode strained by up to 8%. It has doubts on the k-mesh. ", "r²SCAN+rVV10": 1.05}, {"member": "TiN(001)", "note": "Its cell has 16 Å², with an electrode strained by up to 6%. It has doubts on the k-mesh and a barrier that electrons in the film probably pin. "}, {"member": "V(001)", "note": "Its cell has 16 Å², with an electrode strained by up to 6%. Polarised upwards: Its polar displacements reverse part of the way across, and point inwards on both sides, so its polarisation and field are only means over two opposed domains. It has doubts on a rough line-up. ", "r²SCAN+rVV10": -0.02}, {"member": "VN(001)", "note": "Its cell has 16 Å², with an electrode strained by up to 3%. It has doubts on the k-mesh and a barrier that electrons in the film probably pin. ", "r²SCAN+rVV10": 1.11}, {"member": "VO₂-ended SrVO₃(001)", "note": "Its cell has 16 Å², with an electrode strained by up to 4%. It has doubts on the k-mesh and spin. "}]}, {"quantity": "the top electrode's electron barrier with the polarisation pointing away from it, less that with it pointing towards it, in eV", "methods_and_checks": ["Each is a shorted, periodic stack at 0 K, relaxed in r²SCAN+rVV10 in VASP from one domain, with interfaces that the learned potential PET-MAD proposed. The other methods are single points on that structure. The electrodes are strained onto the film, by amounts and in cells that can differ between members. An alloy is one ordered arrangement. A stack with an electrode of pure Fe, Co or Ni has collinear spin, and any other has no spin, even if it's magnetic. A barrier is the distance from the Fermi level to the film's band edge, extrapolated to its outermost cations along the straight line of the electrostatic potential at its middle's atoms, whose slope is the field. In a polar (001) fluorite that line is fitted with a tail from each face, which falls to 31% a plane, so its field is the one that the middle would have without the faces' distortions. A cubic electrode on a perovskite starts from one registry in both polarities, and otherwise each polarity has its own lowest interfaces. A change in their bonding can outweigh the imperfect screening, and reverse the sign. The barriers' changes on switching also miss our mark. Eight are a mean of 0.7 eV (130%) from measured ones, which is worse than guessing no change. SrRuO₃'s screening length on BaTiO₃ is 2.1 and 3.4 times two measured ones. An electrode twice as thick moved two stacks' changes by 0.05 eV (14 and 10%). Faces of nearly the same energy can have very different barriers, and the search can miss a lower one. Between HfO₂, Hf₀.₅Zr₀.₅O₂ and ZrO₂ on one electrode, beyond the usual shift between those films, 30% of the barriers differed by over 0.25 eV (14% of their mean), and the worst by 2.5 eV, which can reverse the change on switching. So such a difference may come from the face that was found, and not from the film or electrode."]}, {"quantity": "the top electrode's effective screening length, in Å", "methods_and_checks": ["Each is a shorted, periodic stack at 0 K, relaxed in r²SCAN+rVV10 in VASP from one domain, with interfaces that the learned potential PET-MAD proposed. The other methods are single points on that structure. The electrodes are strained onto the film, by amounts and in cells that can differ between members. An alloy is one ordered arrangement. A stack with an electrode of pure Fe, Co or Ni has collinear spin, and any other has no spin, even if it's magnetic. A barrier is the distance from the Fermi level to the film's band edge, extrapolated to its outermost cations along the straight line of the electrostatic potential at its middle's atoms, whose slope is the field. In a polar (001) fluorite that line is fitted with a tail from each face, which falls to 31% a plane, so its field is the one that the middle would have without the faces' distortions. The effective screening length is ε₀ times the barrier's change on switching, over the displacement field's. A cubic electrode on a perovskite starts from one registry in both polarities, and otherwise each polarity has its own lowest interfaces. A change in their bonding can outweigh the imperfect screening, and reverse the sign. The barriers' changes on switching also miss our mark. Eight are a mean of 0.7 eV (130%) from measured ones, which is worse than guessing no change. SrRuO₃'s screening length on BaTiO₃ is 2.1 and 3.4 times two measured ones. An electrode twice as thick moved two stacks' changes by 0.05 eV (14 and 10%). Faces of nearly the same energy can have very different barriers, and the search can miss a lower one. Between HfO₂, Hf₀.₅Zr₀.₅O₂ and ZrO₂ on one electrode, beyond the usual shift between those films, 30% of the barriers differed by over 0.25 eV (14% of their mean), and the worst by 2.5 eV, which can reverse the change on switching. So such a difference may come from the face that was found, and not from the film or electrode."]}, {"quantity": "the field along the polarisation, in MV/cm", "methods_and_checks": ["Each is a shorted, periodic stack at 0 K, relaxed in r²SCAN+rVV10 in VASP from one domain, with interfaces that the learned potential PET-MAD proposed. The other methods are single points on that structure. The electrodes are strained onto the film, by amounts and in cells that can differ between members. An alloy is one ordered arrangement. A stack with an electrode of pure Fe, Co or Ni has collinear spin, and any other has no spin, even if it's magnetic. A barrier is the distance from the Fermi level to the film's band edge, extrapolated to its outermost cations along the straight line of the electrostatic potential at its middle's atoms, whose slope is the field. In a polar (001) fluorite that line is fitted with a tail from each face, which falls to 31% a plane, so its field is the one that the middle would have without the faces' distortions. A cubic electrode on a perovskite starts from one registry in both polarities, and otherwise each polarity has its own lowest interfaces. A change in their bonding can outweigh the imperfect screening, and reverse the sign. The barriers' changes on switching also miss our mark. Eight are a mean of 0.7 eV (130%) from measured ones, which is worse than guessing no change. SrRuO₃'s screening length on BaTiO₃ is 2.1 and 3.4 times two measured ones. An electrode twice as thick moved two stacks' changes by 0.05 eV (14 and 10%). Faces of nearly the same energy can have very different barriers, and the search can miss a lower one. Between HfO₂, Hf₀.₅Zr₀.₅O₂ and ZrO₂ on one electrode, beyond the usual shift between those films, 30% of the barriers differed by over 0.25 eV (14% of their mean), and the worst by 2.5 eV, which can reverse the change on switching. So such a difference may come from the face that was found, and not from the film or electrode."]}, {"quantity": "the electron barrier with the polarisation pointing away from the electrode, where HSE06 was also run in the whole stack, in eV", "methods_and_checks": ["Each is a shorted, periodic stack at 0 K, relaxed in r²SCAN+rVV10 in VASP from one domain, with interfaces that the learned potential PET-MAD proposed. The other methods are single points on that structure. The electrodes are strained onto the film, by amounts and in cells that can differ between members. An alloy is one ordered arrangement. A stack with an electrode of pure Fe, Co or Ni has collinear spin, and any other has no spin, even if it's magnetic. A barrier is the distance from the Fermi level to the film's band edge, extrapolated to its outermost cations along the straight line of the electrostatic potential at its middle's atoms, whose slope is the field. In a polar (001) fluorite that line is fitted with a tail from each face, which falls to 31% a plane, so its field is the one that the middle would have without the faces' distortions. The values with HSE06's edges are r²SCAN+rVV10's, moved by HSE06's shift of the edge in the film's bulk, so for one bulk their changes are r²SCAN+rVV10's own. These ideal interfaces miss our marks against measured ones, which are rough, oxidised and full of defects. Our 52 barriers with HSE06's edges are a mean of 0.6 eV (28%) off, counting three that we couldn't calculate as wholly wrong, and their changes between electrodes 0.47 eV (94%), with 71% of signs right. In GaN the Fermi level always came out too near the valence band, by up to 1.2 eV. In our own tests, HSE06 in the whole stack differed from its edges alone by a mean of 0.15 eV, and by up to 0.7 (25%). An electrode twice as thick moved two stacks' barriers by up to 0.07 eV (3%), and Quantum ESPRESSO matched VASP's PBEsol barriers to a mean of 0.01 eV (under 1%). Faces of nearly the same energy can have very different barriers, and the search can miss a lower one. Between HfO₂, Hf₀.₅Zr₀.₅O₂ and ZrO₂ on one electrode, beyond the usual shift between those films, 30% of the barriers differed by over 0.25 eV (14% of their mean), and the worst by 2.5 eV, which can reverse the change on switching. So such a difference may come from the face that was found, and not from the film or electrode."]}, {"quantity": "the electron barrier with the polarisation pointing towards the electrode, where HSE06 was also run in the whole stack, in eV", "methods_and_checks": ["Each is a shorted, periodic stack at 0 K, relaxed in r²SCAN+rVV10 in VASP from one domain, with interfaces that the learned potential PET-MAD proposed. The other methods are single points on that structure. The electrodes are strained onto the film, by amounts and in cells that can differ between members. An alloy is one ordered arrangement. A stack with an electrode of pure Fe, Co or Ni has collinear spin, and any other has no spin, even if it's magnetic. A barrier is the distance from the Fermi level to the film's band edge, extrapolated to its outermost cations along the straight line of the electrostatic potential at its middle's atoms, whose slope is the field. In a polar (001) fluorite that line is fitted with a tail from each face, which falls to 31% a plane, so its field is the one that the middle would have without the faces' distortions. The values with HSE06's edges are r²SCAN+rVV10's, moved by HSE06's shift of the edge in the film's bulk, so for one bulk their changes are r²SCAN+rVV10's own. These ideal interfaces miss our marks against measured ones, which are rough, oxidised and full of defects. Our 52 barriers with HSE06's edges are a mean of 0.6 eV (28%) off, counting three that we couldn't calculate as wholly wrong, and their changes between electrodes 0.47 eV (94%), with 71% of signs right. In GaN the Fermi level always came out too near the valence band, by up to 1.2 eV. In our own tests, HSE06 in the whole stack differed from its edges alone by a mean of 0.15 eV, and by up to 0.7 (25%). An electrode twice as thick moved two stacks' barriers by up to 0.07 eV (3%), and Quantum ESPRESSO matched VASP's PBEsol barriers to a mean of 0.01 eV (under 1%). Faces of nearly the same energy can have very different barriers, and the search can miss a lower one. Between HfO₂, Hf₀.₅Zr₀.₅O₂ and ZrO₂ on one electrode, beyond the usual shift between those films, 30% of the barriers differed by over 0.25 eV (14% of their mean), and the worst by 2.5 eV, which can reverse the change on switching. So such a difference may come from the face that was found, and not from the film or electrode."]}]}